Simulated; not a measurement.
{"formula": "SrCo2Si2", "space_group": "I4/mmm", "property": "dilute substitutional solute", "of": {"solute": "Ba"}, "method": {"name": "r²SCAN supercell, relaxed in a fixed cell and corrected for its strain", "program": "dft", "known_error": "In pure non-magnetic metals, plain r²SCAN missed 22 measured heats of solution by 0.13 eV on average and up to 0.5, 32 changes of volume by 0.6 Å³ and up to 3.8, with transition metals' the worst, and 18 bindings with a vacancy by 0.07 eV and up to 0.2, and all three heats at saturation were 0.3 to 0.7 eV too high; no compound was checked."}, "notes": ["One atom of Ba took the place of one of Sr or Si or Co in a supercell of 60 atoms that repeats every 10.8 Å, and the atoms were relaxed in the fixed cell. Each of three unlike sites was calculated."], "values": {"replaces": "Sr", "heat_of_solution_from_its_element_eV": 0.2, "chemical_potential_of_the_replaced_atom_for_that_heat_from_its_element_eV": -0.36, "heat_of_solution_at_saturation_eV": 0.44, "change_of_volume_Å3_per_solute_atom": 6.4}, "structure": {"cell": {"a": 3.906, "c": 10.832}, "sites": [["Sr", "2a", 0, 0, 0], ["Co", "4d", 0, 0.5, 0.25], ["Si", "4e", 0, 0, 0.3516]], "relaxed_in": "r²SCAN", "starting_structure": "a calculated one from the Materials Project"}, "ground_state": {"method": "r²SCAN", "program": "dft", "energy_above_hull_meV_per_atom": 0, "magnetic_order": "none"}, "notes_on_the_results": {"notes": ["Its heat of solution on Sr is 0.20 eV, counted from bcc Ba (space group Im-3m). That is for the growth of the host that favours the solute most, with a chemical potential, counted from the element at 0 K, of −0.36 eV for Sr, in equilibrium with solid CoSi from the Materials Project. The heat would be 3.46 eV on Si and 6.37 eV on Co, in the growth that favours each. So those differences needn't be site preferences. The Ba prefers the site of Sr to that of Si by 3.31 eV where the host is grown poorest in Sr, the site of Sr to that of Si by 3.16 eV where it is poorest in Si, and the site of Sr to that of Si by 3.53 eV where it is poorest in Co. At saturation the heat on Sr is 0.44 eV, with chemical potentials, counted from the elements at 0 K, of −0.24 eV for Ba and −0.36 eV for Sr, in equilibrium with solid CoSi from the Materials Project and solid BaCoSi (structure by analogy). That heat depends on how stable solid BaCoSi really is, for which only a predicted structure was used. The higher the heat at saturation, the less dissolves.", "With the Ba on Sr, relaxing moves the nearest atoms: 10 Si by 0.07 Å outwards; 8 Co by 0.07 Å outwards. The Ba stays on the site, and as nearest neighbours has 10 Si at 3.25 to 3.88 Å, 8 Co at 3.41 Å and 4 Sr at 3.85 Å. By the cell's stress and the host's bulk modulus, each atom of Ba would swell the crystal by 6.4 Å³, or 39% of a mean atom's volume. For the fixed cell's strain, 0.01 eV has been taken off its energy there. This state has no moments, and no run started with one on the solute.", "On Si the Ba would change the volume by +14.9 Å³, and has 4 Co at 2.62 Å. On Co it would change the volume by +22.7 Å³, and has 4 Co at 2.70 to 2.76 Å and 4 Si at 2.77 Å.", "No site between the atoms was calculated. Each cell was relaxed again after the Ba had been pushed 0.3 Å off its place, so that no symmetry could hold it. That gained no more than 0.02 eV. A lower form may still have been missed. Zero-point motion and the entropy of vibrations are left out."]}, "run_times": {"this_property": ["Choice of a supercell: 2 s on 16 vCPUs (AMD EPYC).", "r²SCAN single point, 3 runs (5 atoms, 1,728 k-points): 6 to 13 s each on 4 vCPUs (AMD EPYC), summing to 29 s.", "r²SCAN single point, 6 runs (60 atoms): from 28 s (16 k-points, spin-polarised) to 4.8 min (144 k-points, spin-polarised) on 16 vCPUs (AMD EPYC), summing to 11 min.", "r²SCAN relaxation in a fixed cell, 10 runs (60 atoms, 16 k-points): from 17 s (4 steps) to 2.7 min (spin-polarised, 6 steps) on 16 vCPUs (AMD EPYC), summing to 9.6 min.", "Together these used 5.5 vCPU-hours.", "Its runs, timed or not, include those on the perfect crystal, but not any shared ones behind its elements' energies and its competing phases."]}}